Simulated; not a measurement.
{"material": "amorphous SiO₂/largely crystalline HfO₂ with an oxide layer of 50% Ag and 50% Ge", "family": "dipole layers between amorphous silica and largely crystalline hafnia", "design": {"dopant": "Ag", "codopant": "Ge", "share": 50}, "added_cations_1e14_per_cm2": {"Ag": 3.63, "Ge": 3.63}, "method": "Learned potentials made this structure. NEP89 quenched the two films, and PET-MAD relaxed them, and then, with every mass set to 25 u, melted the middle of the stack at 5000 K, held it at 3200 K for 4.5 ps, cooled it to 1400 K in 9 ps and then to 100 K, and relaxed it. r²SCAN at 500 eV (PAW, Γ point, dipole correction) then relaxed it for up to 12 steps, towards 0.12 eV/Å. Atoms tagged 0 stayed where the potentials put them, and those tagged 2 moved as one body. The undoped stacks' and crystalline oxides' values were calculated beforehand in the DFT code, with the same PAW files. A threshold shift is the vacuum step of a blank, which is the same stack with a layer of HfO₂, less this stack's.", "check_against_measurements": "This method missed its check: for six elements, differences between mean shifts were 0.32 V off, where 0.25 was allowed and predicting no change gives 0.44. That supports a large change's direction, and not its size. The other quantities are unchecked. No measured shift was compared for Ag. No measured shift was compared for Ge.", "limits": "There is no silicon channel, gate metal or fixed charge, and the layer was put at the interface by hand. The potentials have no explicit long-range electrostatics. PET-MAD's energies favour large dipoles more than r²SCAN's do, so it probably exaggerates differences between layers. The slab's free faces can set its gap. The melt's height is fixed by an assumed volume for each oxide, which the added thickness mostly repeats.", "note": "This is one small glass. Its step scatters from glass to glass by 0.6 to 1.2 V, depending on the layer, so only the mean of many is a prediction. A state's shares are as the DFT code divides it among the atoms, and another division would give other shares.", "zero_of_the_shifts": "The blank only adds HfO₂ to HfO₂, which should shift nothing, yet its vacuum step lies 0.26 ± 0.05 V from that of the stack with no layer, for an unknown cause. So the zero of these shifts is unsure by about that much, and those from the blank were mostly more negative than the measured ones.", "threshold_shift_of_all_cells_V": {"mean": -0.768, "standard_error": 0.079, "cells": 123, "mean_from_the_stack_with_no_layer": -0.512}, "r2SCAN": {"vacuum_step_hafnia_less_silica_eV": 0.15, "slab_gap_eV": 2.389, "highest_filled_state_shares": {"O": 0.49, "Si": 0.0, "Hf": 0.03, "Ge": 0.0, "Ag": 0.47}, "lowest_empty_state_shares": {"O": 0.5, "Si": 0.04, "Hf": 0.08, "Ge": 0.07, "Ag": 0.31}, "threshold_shift_V": -1.126, "largest_force_left_eV_per_angstrom": 0.1, "dopants": {"Ag": {"effective_coordination_number": 2.78, "oxygen_bond_angstrom": 2.244, "share_of_its_oxygens_on_Si": 0.36, "share_of_its_oxygens_on_Hf": 0.64}, "Ge": {"effective_coordination_number": 4.05, "oxygen_bond_angstrom": 1.771, "share_of_its_oxygens_on_Si": 0.06, "share_of_its_oxygens_on_Hf": 0.94}}, "Si_O_Si_bridges": 46, "oxygens_on_one_Si": 4, "O_O_bonds": 0}, "structure_from_the_learned_potentials": {"cell_angstrom": [10.5, 10.5, 29.0], "elements": "O O O O O O Si O Si Si Si O O O O O Si Si Si O O O O O O Si Si Si O O O Si O O O O Si O O O O Si O O O O Si Si O O Si Si O O Si O O O O O Si Si Si Si O O O Si O O O Si O O Hf O O Hf O Hf O O O Hf O Hf O O O O Hf O Hf Hf Hf Hf O O O O O O Hf O O O Hf O Hf O O O O Hf O O Hf Hf O O O Hf O O Hf O Hf O O O Hf Hf O O O Hf Hf O O O O Hf O O O Ge O O Ag O Ag Ag O Ge O Ge Ge O Ag O O O", "tags": "101110011011010001010010011000100001011110010000100011110011111001010101211122122221221112212111211211222111121122221212211221122111221221112221111111111111111111", "positions_angstrom": [[7.827, 2.608, 9.871], [5.072, 6.774, 6.532], [6.003, 4.321, 9.408], [7.69, 4.622, 11.527], [1.173, 8.109, 12.012], [7.881, 7.636, 6.195], [1.552, 8.604, 6.537], [5.777, 8.786, 10.923], [4.606, 5.142, 9.59], [4.148, 9.952, 6.37], [8.292, 0.191, 11.807], [5.079, 6.57, 10.149], [2.979, 3.093, 6.439], [3.272, 2.214, 12.259], [3.766, 5.393, 8.262], [9.77, 1.144, 8.627], [4.413, 2.364, 6.671], [5.661, 9.234, 12.501], [8.202, 1.289, 9.03], [3.705, 4.308, 10.642], [1.189, 4.68, 8.021], [5.832, 3.13, 6.363], [1.815, 0.091, 12.208], [2.469, 7.542, 7.402], [9.342, 5.638, 5.474], [0.88, 6.565, 11.649], [3.314, 0.644, 11.907], [9.357, 4.074, 5.92], [6.7, 7.83, 8.386], [0.802, 9.751, 7.401], [1.14, 6.404, 10.049], [0.252, 5.694, 8.882], [4.373, 0.968, 5.822], [9.897, 6.681, 7.882], [2.63, 5.498, 5.939], [7.729, 7.024, 10.56], [3.447, 0.871, 8.824], [8.558, 1.643, 12.398], [0.688, 9.818, 9.962], [5.73, 3.016, 11.69], [9.769, 6.32, 11.986], [7.42, 2.819, 6.643], [1.883, 1.278, 8.641], [4.019, 4.476, 13.244], [0.444, 3.66, 5.833], [4.423, 2.023, 8.259], [1.805, 4.212, 6.564], [0.62, 0.262, 8.64], [7.165, 9.884, 12.695], [3.784, 10.035, 7.962], [9.432, 7.019, 6.342], [6.34, 7.835, 6.809], [4.491, 10.364, 12.687], [9.529, 5.038, 9.752], [6.316, 7.596, 9.967], [1.697, 5.515, 12.535], [8.34, 2.939, 5.234], [7.462, 1.465, 7.576], [5.35, 8.136, 13.634], [3.72, 0.518, 10.353], [4.18, 3.502, 11.971], [8.668, 5.759, 10.912], [2.65, 5.176, 13.824], [3.541, 6.37, 6.987], [8.438, 3.956, 7.319], [7.927, 0.136, 10.176], [2.795, 9.296, 5.665], [6.818, 3.586, 10.602], [5.598, 9.187, 6.245], [9.668, 9.782, 12.057], [0.24, 7.899, 5.798], [0.713, 9.597, 11.557], [7.813, 3.191, 21.747], [7.6, 0.444, 15.941], [2.791, 6.707, 19.487], [10.163, 9.838, 15.103], [7.813, 10.192, 21.748], [3.974, 1.438, 22.245], [3.624, 4.868, 20.118], [1.309, 6.687, 23.34], [7.857, 1.44, 23.705], [10.341, 6.689, 21.946], [10.34, 3.188, 21.948], [2.145, 3.451, 19.56], [2.604, 4.937, 23.716], [1.31, 3.187, 23.34], [8.969, 8.37, 20.146], [8.822, 5.059, 20.151], [8.966, 1.361, 20.108], [7.856, 4.939, 23.703], [6.564, 3.186, 23.334], [10.39, 8.025, 16.775], [9.227, 4.938, 22.232], [0.137, 1.516, 17.94], [5.23, 8.555, 18.467], [8.162, 10.073, 19.55], [0.163, 1.437, 23.76], [0.038, 3.236, 19.065], [9.39, 10.358, 17.947], [5.417, 1.436, 23.766], [5.597, 6.223, 16.065], [3.922, 8.517, 20.154], [1.31, 10.186, 23.34], [0.162, 4.938, 23.762], [2.563, 6.691, 21.758], [1.474, 5.298, 19.012], [8.513, 3.225, 19.463], [6.593, 2.614, 18.767], [7.074, 2.216, 16.621], [10.339, 10.187, 21.949], [1.418, 8.255, 19.458], [5.979, 6.992, 19.468], [5.088, 10.187, 21.953], [6.563, 6.686, 23.334], [2.604, 1.44, 23.717], [5.416, 8.436, 23.765], [4.392, 7.609, 15.366], [9.227, 1.438, 22.233], [1.363, 1.223, 19.572], [2.562, 3.192, 21.757], [7.814, 6.691, 21.747], [7.865, 6.764, 19.521], [8.762, 2.481, 17.553], [2.604, 8.44, 23.714], [3.976, 8.437, 22.243], [3.73, 7.364, 17.763], [8.566, 9.17, 16.382], [5.416, 4.937, 23.765], [7.856, 8.439, 23.702], [6.193, 10.44, 19.276], [2.297, 9.952, 19.668], [3.618, 0.141, 16.436], [0.162, 8.436, 23.762], [5.088, 3.187, 21.953], [3.862, 10.31, 18.41], [6.564, 10.186, 23.335], [9.227, 8.437, 22.232], [7.468, 8.552, 18.052], [3.958, 1.811, 20.031], [2.641, 9.033, 15.432], [5.088, 6.686, 21.951], [3.974, 4.937, 22.244], [2.562, 10.193, 21.758], [1.875, 4.184, 14.836], [5.135, 1.552, 17.097], [0.987, 9.182, 16.079], [8.042, 7.271, 15.5], [5.117, 9.249, 16.39], [7.638, 3.163, 13.694], [0.431, 2.173, 16.023], [9.782, 1.501, 14.261], [10.421, 6.129, 17.836], [2.439, 2.892, 17.604], [2.053, 2.803, 15.872], [7.997, 5.605, 17.772], [5.212, 1.402, 18.909], [7.265, 5.803, 16.188], [7.231, 4.064, 15.624], [8.752, 7.949, 13.505], [3.112, 1.604, 15.19], [2.962, 6.516, 14.592], [1.582, 10.433, 17.255]]}, "structure_after_r2SCAN": {"cell_angstrom": [10.5, 10.5, 29.0], "elements": "O O O O O O Si O Si Si Si O O O O O Si Si Si O O O O O O Si Si Si O O O Si O O O O Si O O O O Si O O O O Si Si O O Si Si O O Si O O O O O Si Si Si Si O O O Si O O O Si O O Hf O O Hf O Hf O O O Hf O Hf O O O O Hf O Hf Hf Hf Hf O O O O O O Hf O O O Hf O Hf O O O O Hf O O Hf Hf O O O Hf O O Hf O Hf O O O Hf Hf O O O Hf Hf O O O O Hf O O O Ge O O Ag O Ag Ag O Ge O Ge Ge O Ag O O O", "tags": "101110011011010001010010011000100001011110010000100011110011111001010101211122122221221112212111211211222111121122221212211221122111221221112221111111111111111111", "positions_angstrom": [[7.861, 2.636, 9.828], [5.072, 6.774, 6.532], [6.044, 4.356, 9.367], [7.71, 4.635, 11.502], [1.197, 8.139, 11.98], [7.881, 7.636, 6.195], [1.552, 8.604, 6.537], [5.872, 8.827, 10.902], [4.64, 5.16, 9.577], [4.148, 9.952, 6.37], [8.36, 0.269, 11.784], [5.115, 6.587, 10.146], [2.979, 3.093, 6.439], [3.318, 2.239, 12.233], [3.766, 5.393, 8.262], [9.77, 1.144, 8.627], [4.413, 2.364, 6.671], [5.76, 9.298, 12.478], [8.202, 1.289, 9.03], [3.748, 4.294, 10.6], [1.189, 4.68, 8.021], [5.832, 3.13, 6.363], [1.834, 0.138, 12.182], [2.469, 7.542, 7.402], [9.342, 5.638, 5.474], [0.947, 6.588, 11.629], [3.352, 0.662, 11.904], [9.357, 4.074, 5.92], [6.7, 7.83, 8.386], [0.802, 9.751, 7.401], [1.156, 6.418, 10.02], [0.252, 5.694, 8.882], [4.373, 0.968, 5.822], [9.897, 6.681, 7.882], [2.63, 5.498, 5.939], [7.788, 7.03, 10.542], [3.447, 0.871, 8.824], [8.787, 1.713, 12.275], [0.706, 9.817, 9.95], [5.775, 2.971, 11.61], [9.851, 6.269, 11.971], [7.42, 2.819, 6.643], [1.883, 1.278, 8.641], [4.197, 4.542, 13.148], [0.444, 3.66, 5.833], [4.423, 2.023, 8.259], [1.805, 4.212, 6.564], [0.62, 0.262, 8.64], [7.182, 10.096, 12.67], [3.784, 10.035, 7.962], [9.432, 7.019, 6.342], [6.34, 7.835, 6.809], [4.513, 10.35, 12.664], [9.544, 5.022, 9.737], [6.364, 7.606, 9.979], [1.876, 5.639, 12.504], [8.34, 2.939, 5.234], [7.462, 1.465, 7.576], [5.59, 8.162, 13.576], [3.74, 0.521, 10.343], [4.254, 3.501, 11.93], [8.714, 5.761, 10.911], [2.883, 5.313, 13.76], [3.541, 6.37, 6.987], [8.438, 3.956, 7.319], [7.944, 0.151, 10.168], [2.795, 9.296, 5.665], [6.848, 3.602, 10.563], [5.598, 9.187, 6.245], [9.687, 9.778, 12.025], [0.24, 7.899, 5.798], [0.744, 9.626, 11.547], [8.382, 3.444, 21.548], [8.135, 0.603, 15.758], [3.328, 6.911, 19.327], [10.666, 9.956, 14.926], [8.381, 10.446, 21.549], [4.543, 1.691, 22.046], [4.186, 5.1, 19.928], [1.878, 6.94, 23.141], [8.425, 1.693, 23.506], [10.91, 6.942, 21.747], [10.909, 3.442, 21.749], [2.691, 3.66, 19.376], [3.172, 5.19, 23.517], [1.878, 3.44, 23.141], [9.498, 8.616, 19.952], [9.411, 5.321, 19.961], [9.522, 1.612, 19.888], [8.425, 5.192, 23.504], [7.132, 3.439, 23.135], [10.869, 8.204, 16.664], [9.795, 5.191, 22.033], [0.632, 1.698, 17.826], [5.78, 8.784, 18.287], [8.685, 10.324, 19.387], [0.732, 1.69, 23.562], [0.576, 3.477, 18.865], [9.894, 10.545, 17.769], [5.985, 1.689, 23.567], [6.041, 6.302, 15.933], [4.481, 8.758, 19.95], [1.878, 10.439, 23.142], [0.731, 5.192, 23.563], [3.131, 6.944, 21.56], [2.04, 5.512, 18.808], [9.051, 3.505, 19.246], [7.12, 2.825, 18.554], [7.613, 2.382, 16.44], [10.908, 10.44, 21.75], [1.971, 8.477, 19.309], [6.491, 7.192, 19.263], [5.656, 10.44, 21.754], [7.132, 6.939, 23.135], [3.172, 1.694, 23.518], [5.985, 8.689, 23.566], [4.719, 7.66, 15.399], [9.795, 1.691, 22.034], [1.899, 1.452, 19.428], [3.13, 3.445, 21.558], [8.382, 6.944, 21.548], [8.385, 6.998, 19.358], [9.29, 2.682, 17.369], [3.173, 8.693, 23.515], [4.544, 8.69, 22.044], [4.245, 7.569, 17.558], [9.065, 9.331, 16.248], [5.985, 5.19, 23.566], [8.424, 8.692, 23.503], [6.726, 10.675, 19.057], [2.843, 10.174, 19.483], [4.134, 0.304, 16.247], [0.731, 8.689, 23.563], [5.656, 3.44, 21.754], [4.399, 10.535, 18.21], [7.132, 10.439, 23.136], [9.796, 8.69, 22.033], [7.971, 8.755, 17.907], [4.506, 2.055, 19.823], [3.1, 9.187, 15.308], [5.656, 6.939, 21.752], [4.543, 5.19, 22.045], [3.13, 10.446, 21.559], [2.116, 4.308, 14.753], [5.661, 1.739, 16.872], [1.464, 9.367, 15.969], [8.507, 7.389, 15.441], [5.609, 9.379, 16.2], [8.114, 3.273, 13.587], [0.907, 2.216, 15.872], [10.206, 1.587, 14.11], [10.917, 6.237, 17.624], [2.951, 3.066, 17.422], [2.494, 2.922, 15.726], [8.445, 5.698, 17.664], [5.74, 1.637, 18.684], [7.707, 5.921, 16.088], [7.738, 4.219, 15.448], [9.0, 8.082, 13.474], [3.591, 1.78, 15.012], [3.271, 6.62, 14.536], [2.098, 10.604, 17.136]]}, "run_times": ["melt and quench of 2 cells with the learned potential PET-MAD, 64 runs (162 atoms): 2,078 to 6,622 s each on 4 vCPUs (AMD EPYC, Intel Xeon).", "r²SCAN relaxation, 127 runs (162 atoms): 109 to 910 s each on 16 vCPUs (AMD EPYC, Intel Xeon).", "HSE06 single point, 3 runs (162 atoms): 580 to 706 s each on 16 vCPUs (AMD EPYC)."]}